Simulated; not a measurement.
{"formula": "Na3Tb2TmS6", "space_group": "C2/m", "property": "band gap", "method": {"name": "HSE06, without phonons or spin–orbit coupling", "program": "our DFT code", "known_error": "In our tests on six semiconductors with 4f electrons in the core, HSE06's gap was narrower than the measured one, mostly an edge of absorption, by 0.35 eV on average and by up to 0.6."}, "notes": ["HSE06's band edges were sought on its k-mesh, at points where the ground state's bands lie at or near their edges, and where its own levels pointed to a narrower gap. So a place that symmetry doesn't fix is usually taken from those bands, and is only rough.", "Real 4f levels can lie within the gap, and absorb light below it.", "Coordinates of k are in the reciprocal axes of the conventional cell.", "The remaining notes are on the crystal's structure and ground state.", "Tb and Tm are calculated as trivalent, with their 4f electrons held in the core, so those moments and levels are left out. Their PAW files are pslibrary's, regenerated with an added f projector that was set by agreement with VASP.", "Tm's empty 4f level may really lie below the conduction band, and narrow the gap."], "values": {"band_gap_eV": 3.2, "gap_type": "indirect", "valence_top_at": "Γ", "conduction_bottom_at": "zone-boundary point k = (0, 1, 0)", "least_direct_gap_eV": 3.59, "least_direct_gap_at": "near k = (0, 0.85, 0)"}, "structure": {"cell": {"a": 6.867, "b": 11.895, "c": 7.001, "beta": 109.09}, "sites": [["Na", "2a", 0, 0, 0], ["Na", "4g", 0, 0.3332, 0], ["Tb", "4h", 0, 0.1666, 0.5], ["Tm", "2d", 0, 0.5, 0.5], ["S", "4i", 0.2473, 0, 0.7276], ["S", "8j", 0.2403, 0.3356, 0.728]], "relaxed_in": "r²SCAN", "starting_structure": "a calculated one from the Alexandria database"}, "ground_state": {"method": "r²SCAN", "program": "our DFT code", "energy_above_hull_meV_per_atom": 1, "band_gap_eV": 2.67, "magnetic_order_without_4f_moments": "none"}, "run_times": {"this_property": ["Our DFT code, HSE06 single point with band energies (12 atoms, 36 k-points, bands at 4 k-points): 1.7 min on 16 vCPUs (Intel Xeon)."]}}